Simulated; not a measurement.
{"formula": "Ba2InO3F", "space_group": "P4/nmm", "property": "band gap", "method": {"name": "HSE06, without phonons or spin–orbit coupling, but for the values that name the coupling", "program": "dft", "known_error": "In our tests on 31 oxides and halides of Zn, Cd, Ga, In, Ge, Sn or Sb, HSE06's gap was nearly always narrower than the measured one, by 0.55 eV on average."}, "values": {"band_gap_eV": 3.62, "gap_type": "indirect", "valence_top_at": "A", "conduction_bottom_at": "Γ", "least_direct_gap_eV": 4.44, "least_direct_gap_at": "Γ", "band_gap_with_spin_orbit_eV": 3.62}, "measured": ["Measured: band gap 4.28 eV (powder, diffuse reflectance)."], "structure": {"origin_choice": 2, "cell": {"a": 4.178, "c": 13.922}, "sites": [["Ba", "2c", 0.25, 0.25, 0.1021], ["Ba", "2c", 0.25, 0.25, 0.3801], ["In", "2c", 0.25, 0.25, 0.7664], ["O", "2c", 0.25, 0.25, 0.918], ["O", "4f", 0.75, 0.25, 0.259], ["F", "2c", 0.25, 0.25, 0.5743]], "relaxed_in": "r²SCAN", "starting_structure": "a calculated one from the Materials Project"}, "ground_state": {"method": "r²SCAN", "program": "dft", "energy_above_hull_meV_per_atom": 0, "band_gap_eV": 2.83, "magnetic_order": "none"}, "notes_on_the_results": {"notes": ["Spin–orbit coupling doesn't change the gap in r²SCAN on this structure, and so is taken not to change HSE06's."]}, "run_times": {"this_property": ["HSE06 single point with band energies (14 atoms, 36 k-points, bands at 1 k-point): 61 s on 16 vCPUs (Intel Xeon).", "r²SCAN+SOC single point with band energies (14 atoms, 36 k-points, with a search for the band edges): 2.6 min on 16 vCPUs (Intel Xeon).", "Together these used 58 vCPU-minutes.", "Of these, the runs added for a study of the band edges with spin–orbit coupling used 41 vCPU-minutes."]}}